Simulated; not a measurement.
{"material": "amorphous SiO₂/largely crystalline HfO₂ with an oxide layer of Ag", "family": "dipole layers between amorphous silica and largely crystalline hafnia", "design": {"dopant": "Ag", "codopant": null, "share": 50}, "added_cations_1e14_per_cm2": {"Ag": 7.26}, "method": "Learned potentials made this structure. NEP89 quenched the two films, and PET-MAD relaxed them, and then, with every mass set to 25 u, melted the middle of the stack at 5000 K, held it at 3200 K for 4.5 ps, cooled it to 1400 K in 9 ps and then to 100 K, and relaxed it. r²SCAN at 500 eV (PAW, Γ point, dipole correction) then relaxed it for up to 12 steps, towards 0.12 eV/Å. Atoms tagged 0 stayed where the potentials put them, and those tagged 2 moved as one body. The undoped stacks' and crystalline oxides' values were calculated beforehand in the DFT code, with the same PAW files. A threshold shift is the vacuum step of a blank, which is the same stack with a layer of HfO₂, less this stack's.", "check_against_measurements": "This method missed its check: for six elements, differences between mean shifts were 0.32 V off, where 0.25 was allowed and predicting no change gives 0.44. That supports a large change's direction, and not its size. The other quantities are unchecked. No measured shift was compared for Ag.", "limits": "There is no silicon channel, gate metal or fixed charge, and the layer was put at the interface by hand. The potentials have no explicit long-range electrostatics. PET-MAD's energies favour large dipoles more than r²SCAN's do, so it probably exaggerates differences between layers. The slab's free faces can set its gap. The melt's height is fixed by an assumed volume for each oxide, which the added thickness mostly repeats.", "note": "This is one small glass. Its step scatters from glass to glass by 0.6 to 1.2 V, depending on the layer, so only the mean of many is a prediction. A state's shares are as the DFT code divides it among the atoms, and another division would give other shares.", "zero_of_the_shifts": "The blank only adds HfO₂ to HfO₂, which should shift nothing, yet its vacuum step lies 0.26 ± 0.05 V from that of the stack with no layer, for an unknown cause. So the zero of these shifts is unsure by about that much, and those from the blank were mostly more negative than the measured ones.", "threshold_shift_of_all_cells_V": {"mean": -0.943, "standard_error": 0.082, "cells": 121, "mean_from_the_stack_with_no_layer": -0.669}, "r2SCAN": {"vacuum_step_hafnia_less_silica_eV": -1.096, "slab_gap_eV": 0.999, "highest_filled_state_shares": {"O": 0.49, "Si": 0.02, "Hf": 0.0, "Ag": 0.48}, "lowest_empty_state_shares": {"O": 0.27, "Si": 0.02, "Hf": 0.01, "Ag": 0.7}, "threshold_shift_V": -0.006, "largest_force_left_eV_per_angstrom": 0.105, "dopants": {"Ag": {"effective_coordination_number": 2.52, "oxygen_bond_angstrom": 2.245, "share_of_its_oxygens_on_Si": 0.81, "share_of_its_oxygens_on_Hf": 0.38}}, "Si_O_Si_bridges": 44, "oxygens_on_one_Si": 9, "O_O_bonds": 0}, "structure_from_the_learned_potentials": {"cell_angstrom": [10.5, 10.5, 28.0], "elements": "O Si O Si O O Si Si O Si O Si O O O O Si O O O O Si Si O O O Si O O O O O Si O O O O Si O O O O Si O O Si Si Si O O O Si O O Si O O O O O O Si Si O O O O O Si Si Si Si O O O O O Hf O Hf O Hf O O O O Hf O O O Hf O O O Hf Hf O O O O O Hf O O O Hf O O O O O Hf Hf Hf Hf Hf Hf O O Hf O O O O Hf Hf O Hf O O Hf O Hf O O O O Hf Hf Hf O O O O Ag O Ag Ag Ag Ag Ag O O O Ag Ag", "tags": "110001111000001110101000011001101010100010010100000011001001111111111100121211121111221212211211111221221222122112122122212212122222111122121211111111111111", "positions_angstrom": [[1.114, 8.643, 12.486], [6.822, 2.047, 10.896], [5.775, 4.204, 5.291], [0.482, 7.724, 5.934], [7.397, 4.171, 7.301], [2.851, 3.687, 9.712], [5.583, 9.739, 10.76], [7.075, 8.513, 15.577], [6.47, 3.369, 11.801], [7.151, 4.893, 5.854], [1.87, 5.605, 8.169], [2.647, 4.184, 8.18], [4.549, 8.046, 6.192], [10.038, 4.964, 7.166], [6.97, 2.59, 9.385], [6.371, 5.59, 10.537], [6.255, 6.891, 9.585], [0.224, 9.252, 5.39], [7.721, 7.584, 9.33], [6.677, 8.81, 7.305], [5.629, 1.023, 11.174], [1.114, 0.074, 5.842], [10.056, 5.0, 5.534], [2.691, 8.866, 8.095], [0.391, 0.531, 7.21], [0.707, 5.95, 11.874], [1.393, 10.193, 11.916], [0.072, 7.45, 7.51], [1.223, 1.496, 5.061], [2.947, 6.601, 12.922], [9.9, 1.279, 9.458], [8.544, 4.627, 5.03], [2.754, 9.04, 9.707], [0.797, 4.043, 5.054], [5.387, 8.0, 10.34], [3.434, 2.932, 5.345], [6.829, 10.061, 9.685], [5.918, 7.465, 6.823], [4.088, 4.281, 7.444], [10.306, 6.548, 5.052], [8.41, 4.755, 15.36], [8.363, 1.619, 7.396], [0.286, 5.98, 8.19], [2.662, 0.359, 12.664], [2.669, 10.062, 5.896], [7.11, 4.869, 11.78], [9.507, 0.617, 8.018], [7.537, 9.067, 8.65], [5.611, 6.534, 8.115], [2.092, 7.518, 5.882], [8.942, 9.605, 8.123], [4.738, 3.371, 6.248], [8.303, 1.639, 11.482], [10.46, 3.324, 11.089], [7.131, 2.637, 7.785], [1.788, 3.089, 7.308], [10.136, 5.653, 9.614], [5.706, 2.26, 7.018], [6.842, 6.506, 5.886], [8.696, 5.033, 11.691], [1.557, 9.989, 10.29], [9.861, 1.778, 10.981], [7.033, 5.415, 14.872], [4.035, 9.936, 10.17], [6.96, 7.063, 14.917], [2.464, 7.602, 10.5], [3.592, 8.366, 17.277], [0.126, 0.74, 11.993], [1.77, 7.224, 11.958], [10.177, 4.956, 11.066], [1.808, 2.898, 5.67], [3.081, 8.616, 6.53], [0.232, 0.328, 17.302], [1.944, 9.054, 22.966], [7.146, 3.106, 17.261], [5.444, 9.052, 22.962], [1.921, 8.03, 19.163], [0.143, 6.922, 18.805], [7.112, 8.281, 17.215], [3.695, 2.654, 22.528], [1.935, 2.809, 19.095], [3.675, 1.699, 18.836], [8.466, 9.325, 15.39], [3.62, 0.355, 17.266], [3.697, 4.124, 21.137], [7.196, 4.123, 21.146], [5.459, 4.284, 17.525], [1.953, 6.611, 22.911], [1.96, 5.502, 19.3], [0.194, 4.127, 21.15], [7.194, 2.65, 22.533], [0.25, 8.355, 17.276], [5.328, 0.279, 19.282], [8.944, 6.61, 22.918], [3.67, 6.922, 18.813], [0.149, 1.718, 18.786], [5.683, 9.37, 15.453], [8.903, 8.088, 18.951], [3.555, 5.627, 17.212], [1.948, 3.803, 22.958], [7.198, 1.398, 20.947], [5.335, 9.571, 17.614], [3.703, 6.652, 20.952], [0.187, 1.401, 20.952], [8.947, 5.534, 19.228], [5.447, 5.241, 21.434], [0.192, 9.372, 21.152], [7.197, 6.65, 20.956], [3.607, 3.103, 17.136], [3.693, 9.372, 21.146], [8.942, 3.801, 22.966], [8.917, 4.319, 17.388], [1.877, 4.277, 17.684], [3.696, 7.903, 22.539], [1.901, 9.48, 17.749], [0.194, 7.906, 22.546], [8.944, 5.242, 21.442], [1.959, 0.264, 19.305], [5.446, 1.358, 22.898], [7.195, 7.902, 22.542], [3.693, 1.397, 20.946], [9.004, 0.291, 19.257], [7.197, 9.37, 21.148], [5.446, 6.608, 22.912], [9.025, 9.6, 17.522], [0.193, 2.654, 22.536], [5.35, 5.51, 19.247], [5.445, 10.486, 21.429], [0.196, 6.653, 20.96], [8.942, 9.053, 22.97], [1.943, 10.489, 21.435], [5.442, 3.8, 22.959], [7.182, 6.923, 18.869], [5.419, 8.061, 19.024], [7.122, 5.611, 17.413], [0.228, 3.116, 17.196], [1.943, 1.362, 22.903], [8.943, 10.49, 21.436], [7.195, 1.722, 18.797], [1.948, 5.243, 21.436], [5.384, 2.8, 19.001], [8.941, 1.359, 22.909], [8.942, 2.826, 18.945], [5.648, 4.678, 15.415], [3.372, 1.974, 11.069], [0.242, 5.585, 17.311], [3.323, 4.898, 11.413], [7.929, 10.028, 13.26], [3.418, 6.27, 15.087], [4.345, 10.131, 13.816], [3.612, 1.704, 15.376], [7.163, 0.262, 17.448], [6.033, 9.362, 12.303], [6.674, 5.402, 13.225], [5.074, 7.409, 12.846], [4.717, 3.543, 13.593]]}, "structure_after_r2SCAN": {"cell_angstrom": [10.5, 10.5, 28.0], "elements": "O Si O Si O O Si Si O Si O Si O O O O Si O O O O Si Si O O O Si O O O O O Si O O O O Si O O O O Si O O Si Si Si O O O Si O O Si O O O O O O Si Si O O O O O Si Si Si Si O O O O O Hf O Hf O Hf O O O O Hf O O O Hf O O O Hf Hf O O O O O Hf O O O Hf O O O O O Hf Hf Hf Hf Hf Hf O O Hf O O O O Hf Hf O Hf O O Hf O Hf O O O O Hf Hf Hf O O O O Ag O Ag Ag Ag Ag Ag O O O Ag Ag", "tags": "110001111000001110101000011001101010100010010100000011001001111111111100121211121111221212211211111221221222122112122122212212122222111122121211111111111111", "positions_angstrom": [[0.964, 8.758, 12.423], [6.7, 2.152, 10.866], [5.775, 4.204, 5.291], [0.482, 7.724, 5.934], [7.397, 4.171, 7.301], [2.838, 3.722, 9.714], [5.493, 9.805, 10.709], [6.394, 8.867, 15.402], [6.342, 3.439, 11.82], [7.151, 4.893, 5.854], [1.87, 5.605, 8.169], [2.647, 4.184, 8.18], [4.549, 8.046, 6.192], [10.038, 4.964, 7.166], [6.958, 2.693, 9.379], [6.219, 5.598, 10.466], [6.197, 6.936, 9.58], [0.224, 9.252, 5.39], [7.687, 7.6, 9.365], [6.677, 8.81, 7.305], [5.509, 1.115, 11.034], [1.114, 0.074, 5.842], [10.056, 5.0, 5.534], [2.691, 8.866, 8.095], [0.391, 0.531, 7.21], [0.469, 6.072, 11.877], [1.202, 10.281, 11.788], [0.072, 7.45, 7.51], [1.223, 1.496, 5.061], [2.735, 6.664, 12.81], [9.84, 1.341, 9.444], [8.544, 4.627, 5.03], [2.648, 9.09, 9.682], [0.797, 4.043, 5.054], [5.324, 8.067, 10.291], [3.434, 2.932, 5.345], [6.783, 10.078, 9.655], [5.918, 7.465, 6.823], [4.088, 4.281, 7.444], [10.306, 6.548, 5.052], [7.778, 5.103, 15.253], [8.363, 1.619, 7.396], [0.286, 5.98, 8.19], [2.426, 0.567, 12.471], [2.669, 10.062, 5.896], [6.907, 4.974, 11.773], [9.507, 0.617, 8.018], [7.537, 9.067, 8.65], [5.611, 6.534, 8.115], [2.092, 7.518, 5.882], [8.942, 9.605, 8.123], [4.738, 3.371, 6.248], [8.164, 1.706, 11.463], [10.274, 3.416, 11.1], [7.131, 2.637, 7.785], [1.788, 3.089, 7.308], [10.07, 5.676, 9.59], [5.706, 2.26, 7.018], [6.842, 6.506, 5.886], [8.499, 5.156, 11.694], [1.41, 10.039, 10.184], [9.715, 1.865, 10.95], [6.413, 5.764, 14.762], [3.916, 9.97, 10.178], [6.306, 7.414, 14.729], [2.271, 7.655, 10.443], [2.818, 8.793, 17.079], [-0.066, 0.792, 11.942], [1.551, 7.317, 11.889], [9.978, 5.047, 11.066], [1.808, 2.898, 5.67], [3.081, 8.616, 6.53], [-0.567, 0.766, 17.111], [1.129, 9.54, 22.761], [6.369, 3.527, 17.087], [4.629, 9.538, 22.757], [1.14, 8.504, 18.968], [-0.634, 7.381, 18.61], [6.344, 8.68, 17.031], [2.88, 3.14, 22.323], [1.16, 3.279, 18.888], [2.884, 2.146, 18.625], [7.777, 9.68, 15.245], [2.852, 0.779, 17.067], [2.882, 4.61, 20.932], [6.381, 4.609, 20.941], [4.688, 4.708, 17.339], [1.138, 7.097, 22.705], [1.168, 5.977, 19.086], [-0.621, 4.613, 20.944], [6.379, 3.136, 22.327], [-0.525, 8.79, 17.087], [4.536, 0.741, 19.07], [8.129, 7.096, 22.712], [2.889, 7.384, 18.624], [-0.632, 2.159, 18.591], [5.013, 9.729, 15.279], [8.118, 8.535, 18.769], [2.809, 6.043, 17.052], [1.133, 4.289, 22.753], [6.383, 1.884, 20.741], [4.57, 9.994, 17.434], [2.888, 7.138, 20.746], [-0.628, 1.887, 20.746], [8.133, 5.994, 19.028], [4.632, 5.727, 21.229], [-0.623, 9.858, 20.947], [6.382, 7.136, 20.75], [2.832, 3.526, 16.897], [2.878, 9.858, 20.94], [8.127, 4.287, 22.761], [8.171, 4.734, 17.26], [1.095, 4.723, 17.486], [2.881, 8.389, 22.333], [1.122, 9.923, 17.545], [-0.621, 8.392, 22.34], [8.129, 5.728, 21.236], [1.158, 0.737, 19.086], [4.63, 1.844, 22.693], [6.379, 8.388, 22.337], [2.878, 1.883, 20.741], [8.197, 0.755, 19.056], [6.381, 9.856, 20.942], [4.631, 7.094, 22.706], [8.256, 10.028, 17.356], [-0.622, 3.14, 22.331], [4.582, 5.972, 19.038], [4.63, 10.972, 21.224], [-0.619, 7.139, 20.755], [8.127, 9.539, 22.765], [1.128, 10.975, 21.23], [4.627, 4.286, 22.753], [6.396, 7.343, 18.662], [4.642, 8.519, 18.838], [6.331, 6.045, 17.164], [-0.554, 3.547, 17.018], [1.128, 1.848, 22.697], [8.128, 10.976, 21.23], [6.405, 2.149, 18.599], [1.132, 5.729, 21.231], [4.58, 3.258, 18.8], [8.125, 1.845, 22.704], [8.157, 3.266, 18.781], [4.981, 5.034, 15.186], [3.258, 2.069, 11.034], [-0.541, 6.02, 17.14], [3.178, 5.053, 11.308], [7.707, 10.491, 13.144], [2.842, 6.562, 14.967], [3.938, 10.462, 13.692], [3.059, 2.06, 15.185], [6.376, 0.682, 17.244], [5.83, 9.512, 12.285], [6.292, 5.618, 13.095], [4.634, 7.757, 12.764], [4.466, 3.648, 13.439]]}, "run_times": ["melt and quench of 2 cells with the learned potential PET-MAD, 64 runs (156 atoms): 2,082 to 5,046 s each on 4 vCPUs (AMD EPYC, Intel Xeon).", "r²SCAN relaxation, 124 runs (156 atoms): 103 to 966 s each on 16 vCPUs (AMD EPYC, Intel Xeon).", "HSE06 single point, 4 runs (156 atoms): 426 to 676 s each on 16 vCPUs (AMD EPYC, Intel Xeon)."]}